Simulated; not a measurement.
{"formula": "CaBiO3", "space_group": "R3", "property": "surface energy and band edges", "of": {"face": "(0 1 -1 2)", "terminations": ["O, with O at 0.23 Å and 2 Ca at 0.47 Å beneath it as cut", "2 O, with Bi at 0.28 Å beneath it as cut"]}, "method": {"name": "r²SCAN on a slab", "program": "dft"}, "notes": ["The cut breaks 5.6 Bi–O (2.09 to 2.25 Å) and 5.6 Ca–O (2.32 to 2.34 Å) bonds per nm², for the two new faces together.", "The slab's two sides differ, so its energy and stress are their means, and any pair of numbers is in the order of the terminations.", "The slab is bare and stoichiometric. A learned potential (PET-OMat) chose its cut.", "The values leave out spin–orbit coupling.", "The remaining notes are on the crystal's structure and ground state.", "The gap in r²SCAN is typically 20 to 30% too narrow, by our tests."], "caution": "Some of these results are doubtful; see the notes after them.", "values": {"mean_surface_energy_J_per_m2": null, "ionisation_energy_eV": null, "electron_affinity_eV": null}, "structure": {"cell": {"a": 5.818, "c": 15.287}, "sites": [["Ca", "3a", 0, 0, 0], ["Ca", "3a", 0, 0, 0.494], ["Bi", "3a", 0, 0, 0.2181], ["Bi", "3a", 0, 0, 0.7081], ["O", "9b", 0.0443, 0.7081, 0.7734], ["O", "9b", 0.0612, 0.3761, 0.2813]], "relaxed_in": "r²SCAN", "starting_structure": "a calculated one from the Alexandria database", "slab": {"atoms": 50, "thickness_A": 21.0, "surface_cell": {"a": 5.82, "b": 6.1, "gamma": 90.0}}}, "ground_state": {"method": "r²SCAN", "program": "dft", "energy_above_hull_meV_per_atom": 20, "magnetic_order": "none"}, "notes_on_the_results": {"notes": ["As cut, the slab has an electric field inside, from a polar cut or from charge that passes between its sides, and it wasn't relaxed. Another termination of this face needn't have one. Such a field tilts a slab's levels, and makes its energy depend on its thickness. So its figures are unreliable, and none is given as a value.", "The remaining notes are on the crystal's structure and ground state.", "The crystal lies 20 meV per atom above another structure of this formula, one from OQMD in space group R3 too but with its atoms arranged differently."], "on_the_method": {"known_error": "None applies, since it gives no value."}}, "run_times": {"this_property": ["The learned potential PET-OMat, first guess at the structure, which DFT may not use (10 atoms): 9 s on 4 vCPUs (Intel Xeon).", "The learned potential PET-OMat, screening and relaxations of candidate slabs, 6 runs (at most 128 atoms): from 79 s (1 face) to 7.0 min (14 faces) on 16 vCPUs, summing to 15 min.", "r²SCAN single point, 34 runs: from 12 s (40 atoms, 16 k-points, cell with vacuum) to 14 min (90 atoms, 50 k-points, cell with vacuum) on 16 vCPUs (Intel Xeon), summing to 2.1 h.", "r²SCAN single point, 9 runs: from 18 s (10 atoms, 96 k-points) to 41 s (40 atoms, 4 k-points, cell with vacuum) on 4 vCPUs (Intel Xeon), summing to 4.0 min.", "r²SCAN relaxation in a fixed cell, 8 runs (cell with vacuum): from 51 s (40 atoms, 6 k-points, 8 steps) to 20 min (120 atoms, 20 k-points, 13 steps) on 16 vCPUs (Intel Xeon), summing to 40 min.", "r²SCAN single point with band energies (60 atoms, 12 k-points, bands at 20 k-points, cell with vacuum): 3.0 min on 16 vCPUs (Intel Xeon).", "r²SCAN single point with band energies, 2 runs (10 atoms, bands at 1 k-point): 11 s (4×4×4 k-mesh) and 12 s (100 k-points) on 4 vCPUs (Intel Xeon).", "HSE06 single point with band energies (10 atoms, 100 k-points, bands at 3 k-points): 62 s on 16 vCPUs (Intel Xeon).", "HSE06 single point, 2 runs (cell with vacuum): 54 s (40 atoms, 4 k-points) and 9.3 min (60 atoms, 8 k-points) on 16 vCPUs (Intel Xeon).", "Together these used 52 vCPU-hours.", "These runs were for 10 cuts of its faces together."]}}